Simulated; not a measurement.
{"formula": "Eu2H3I", "space_group": "P-3m1", "property": "magnetocrystalline anisotropy and orbital moments", "method": {"name": "r²SCAN with spin–orbit coupling, in the projected form, by second variation, and then self-consistently", "program": "dft", "known_error": "On insulators of Gd and Eu in our tests, the results that passed our checks missed the measured anisotropy by up to 0.4 meV for each such atom. r²SCAN has no unique form for spins that can tilt. On 60 random magnets with small cells, in the DFT code but with older PAW data and coarser k-meshes, the spin–orbit part in its multicollinear form, which we trust less, differed from the projected form's by a median of 21%, and had the other sign for 6."}, "notes": ["These values belong to the calculated collinear order, which may well not be the real one, and another order would have others.", "A half-filled f shell has next to no orbital moment, so its own anisotropy is small. In our tests on gadolinium and on compounds of it and of europium, the results that passed our checks missed the measured anisotropy by up to 0.4 meV for each such atom in insulators, in r²SCAN, and by up to 1.8 in metals, in PBEsol. Semilocal functionals put europium's filled f levels too high, so where they come near the Fermi level the miss can be larger. In our tests on its compounds they mostly came so near that no result passed them.", "The anisotropy is for 0 K, and includes the dipolar energy. We haven't tested the orbital moments against measurements.", "The remaining notes are on the crystal's structure and ground state.", "r²SCAN can make the volume of a compound of divalent Eu 5% too small.", "r²SCAN puts europium's filled 4f states too high, so the real gap may be much wider than r²SCAN's.", "r²SCAN can choose the wrong magnetic order, or give one to a crystal that really has none."], "caution": "The crystal's structure or ground state is in some doubt; see the notes after the results.", "values": {"anisotropy_constant_MJ_per_m3": -2.42, "anisotropy_energy_meV_per_magnetic_atom": -0.84, "easy_plane_at_right_angles_to": "c", "direction_is_clear_of_the_known_error": true, "field_that_turns_it_out_of_the_plane_T": 4.1, "spin_magnetisation_T": 1.47, "orbital_moments_μB": {"spins along c": {"Eu": -0.038, "I": 0.003}, "spins along a": {"Eu": -0.051, "I": 0.003}}}, "structure": {"cell": {"a": 4.133, "c": 7.502}, "sites": [["Eu", "2d", "1/3", "2/3", 0.1777], ["H", "1a", 0, 0, 0], ["H", "2d", "1/3", "2/3", 0.8593], ["I", "1b", 0, 0, 0.5]], "relaxed_in": "r²SCAN", "starting_structure": "a calculated one, made by putting other elements into a structure from the Materials Project or the Crystallography Open Database and relaxing it with the learned potential PET-OMat"}, "ground_state": {"method": "r²SCAN", "program": "dft", "energy_above_hull_meV_per_atom": 1, "magnetic_order": "ferromagnetic", "kind_of_order_is_decided_in_this_method": false}, "notes_on_the_results": {"notes": ["Spin–orbit coupling is added to the collinear state by second variation, and then self-consistently. In r²SCAN the spin moments within atomic spheres are Eu 6.67 μB. Without spin–orbit coupling, and on a rough k-mesh, the gap is about 0.4 eV. With the coupling, the narrowest in the self-consistent runs is 0.26 eV.", "The spins lie in the plane at right angles to c. Along c they cost 0.84 meV per magnetic atom more, so K = −2.42 MJ/m³, to within about 0.01 from the k-points and their smearing.", "In meV per magnetic atom, the energy along a less that along c is made of −0.75 from spin–orbit coupling in second variation, −0.04 from making it self-consistent and −0.05 from the dipolar fields between the atoms (without a sample's shape). Half the change in each element's spin–orbit energy is Eu −0.79, H +0.00, I +0.01. That splits what two elements cause together equally between them, and would add up to the first part if second order were exact.", "Orbital moments are means over a site's atoms, projected on orthogonalised (Löwdin) atomic orbitals, in second variation, and positive where parallel to the atom's spin.", "As a magnet it has no easy axis, and so no magnetic hardness.", "The dipolar part is summed over the spin density of the run without spin–orbit coupling. It leaves out each atom's field on itself, taking an atom to be all the points that lie nearest to it.", "In its projected form, r²SCAN sees the spin density only along the direction that is being tested, so a tilt of the spins away from that direction has no exchange field.", "The finest k-mesh has 1,568 points, with a smearing of 0.05 eV. The directions are compared by their free energies at that smearing. The PAW data and the cutoff, of 561 eV, are the defaults of the DFT code.", "The remaining notes are on the crystal's structure and ground state.", "The magnetic order is undecided, since the lowest states are too close to rank with confidence.", "The gap depends on the order: in r²SCAN and on the same k-points, another state, with opposed spins and no net moment, has a gap that is 0.24 eV wider."]}, "run_times": {"this_property": ["r²SCAN single point (6 atoms, 196 k-points, spin-polarised): 13 s on 8 vCPUs (Intel Xeon).", "NumPy and SciPy, dipolar sum over the spin density: 4 s on 8 vCPUs (Intel Xeon).", "r²SCAN single point with force-theorem magnetic anisotropy, continued from the converged state (6 atoms, 196 k-points, 1,568-point k-mesh for the non-self-consistent bands, spin-polarised): 69 s on 8 vCPUs (Intel Xeon).", "r²SCAN+SOC single point, 2 runs (6 atoms, 1,568 k-points, non-collinear): 80 s to 3.2 min each on 8 vCPUs (Intel Xeon).", "Together these used 48 vCPU-minutes."]}}